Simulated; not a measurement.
{"formula": "CaCuZn", "space_group": "Imm2", "property": "optical response and colour of a metal", "method": {"name": "r²SCAN", "program": "dft", "known_error": "In our tests on 21 metals, its reflectance near 633 nm missed the measured one by 4 percentage points in the median, but by 19 to 28 in copper, TiN and AuAl₂, and in an earlier test by 38 in VN."}, "notes": ["The spectrum is that of independent particles, without local fields or spin–orbit coupling. The free electrons' damping isn't calculated, but taken as 0.1 eV. The transitions between bands are smeared by 0.1 eV, and their lifetimes, which would smooth peaks and dips, are left out.", "A reflectance is a flat surface's at normal incidence, and the colour is that of its mirror reflection in daylight. They and ε are means over polarisations. The film is free-standing and has that mean ε, and the sunlight is AM1.5G. The sphere is far smaller than the wavelength, and a value for a range is a mean over photon energy.", "r²SCAN puts the filled d bands of Cu too high, so any transitions from them begin too low, in a true metal by some tenths of an eV.", "The lowest plasmon is taken as the first energy at which ε₁ rises through zero with an ε₂ under 2, or under 5 if that zero is sharp. The strongest peak of energy loss can lie far higher. Over 8 eV ε₁ often grazes zero, so the plasmon can be many eV wide, and another zero could have counted. Its energy hasn't been tested against measurement."], "structure": {"cell": {"a": 4.41, "b": 7.261, "c": 7.275}, "sites": [["Ca", "2a", 0, 0, 0], ["Ca", "2b", 0, 0.5, 0.1055], ["Cu", "4d", 0, 0.1795, 0.3882], ["Zn", "4d", 0, 0.312, 0.7151]], "relaxed_in": "r²SCAN", "starting_structure": "a calculated one from the Open Quantum Materials Database"}, "values": {"unscreened_plasma_energy_of_free_electrons_eV": 4.91, "least_unscreened_plasma_energy_over_polarisations_eV": 4.18, "polarisation_of_plasmon_and_onset": "along a", "lowest_plasmon_eV": 11.47, "interband_onset_eV": null, "reflectance_percent": {"450 nm": 65, "550 nm": 71, "633 nm": 70, "650 nm": 69}, "permittivity_at_633_nm": {"ε1": -13, "ε2": 17}, "interband_ε2": {"0.5 eV": 65, "0.75 eV": 48, "1 eV": 30, "1.25 eV": 24, "1.5 eV": 21, "2 eV": 15, "3 eV": 5.9, "5 eV": 3.5}, "plasmonic_quality_−ε1/ε2_at_633_nm": 0.78, "colour_CIELAB": {"L*": 87, "a*": -3, "b*": 5, "C*": 5}, "sunlight_absorbed_by_an_opaque_piece_percent": 29, "daylight_through_a_10_nm_film_percent": 30, "width_of_hyperbolic_range_eV": 0.0, "absorption_of_a_small_sphere_in_water_um2_per_um3": {"400 to 700 nm": 25, "700 to 1350 nm": 4.7}, "mean_interband_ε2_from_800_to_2500_nm": 35}, "ground_state": {"method": "r²SCAN", "program": "dft", "energy_above_hull_meV_per_atom": 18, "magnetic_order": "none"}, "notes_on_the_results": {"notes": ["The free electrons' plasma energy is 4.91 eV (6.1 along a, 4.2 along b and 4.2 along c). The plasmon is given for light polarised along a, where the crystal conducts best. With the transitions between bands, the lowest plasmon lies at 11.47 eV, where that polarisation's ε₁ rises through zero and ε₂, with the free electrons' part, is 0.61.", "For light polarised along a, the ε₂ of the transitions between bands is already over 1 at 0.3 eV, the lowest energy that is looked at, so no onset is given. A clear window, in which it stays under 1 just above the plasmon, is looked for only where the plasmon lies under 5 eV.", "At 633 nm, by axis, ε is −16 + 12i along a, −8.5 + 19i along b and −14 + 19i along c. Depending on the polarisation, it reflects 76% along a, 63% along b and 70% along c, a contrast of 13 points.", "The absorption of a small sphere of it in water has no strong, clear peak between 0.5 and 5 eV, but rises to 127 μm² per μm³ by 5 eV. The sphere's plasmon needs ε₁ near −3.5 and a small ε₂."]}, "run_times": {"this_property": ["r²SCAN single point with independent-particle optics (6 atoms, 500 k-points, 250-point k-mesh for the optics, 87 bands, k·p interpolation between the k-points): 76 s on 4 vCPUs (Intel Xeon)."]}}